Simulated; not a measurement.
{"formula": "MgZn3O4", "space_group": "Pmn2_1", "property": "point defect", "of": {"defect": "interstitial Mg"}, "method": {"name": "r²SCAN supercell at one k-point, searched from several starting structures in PBEsol, corrected for its size, and set against HSE06's band edges", "program": "VASP 6.6.1, with our DFT code for the band edges and the permittivity, and pydefect 0.10.1 for the correction", "known_error": "This sort of defect wasn't checked systematically, but donors' levels deeper than 0.1 eV were 0.4 eV from measured ones on average, and anion vacancies' 0.6 eV; formation energies were 0.5 eV off for Schottky and Frenkel pairs, nearly all in halides, and a like calculation of neutral oxygen vacancies was 0.8 eV off."}, "notes": ["Charges from +2 to 0 were calculated, in a supercell of 64 atoms whose images lie 10.0 Å apart. There, at one mean-value k-point, away from Γ, VASP relaxed six defect structures with PBEsol, and then, with r²SCAN, the best at each charge that the defect held. A relaxation stops, often at its first step in the second functional, once it is predicted to gain under 4 meV more in the first or 8 meV in the second, and that gain is counted. One that runs out of steps may have up to 50 meV left. The size correction (after Kumagai and Oba) uses a static permittivity of 7.6 to 8.5 by axis.", "Only its likeliest places were calculated, so a lower one may have been missed. Only the nearest neighbours are listed, so longer bonds may be left out. HSE06 often makes so wide a gap too narrow, by a few tenths of an eV or, in the widest, by over 2 eV, so levels may lie further from one edge or both than is given, and one just inside the true gap may be missed. The edges' error also passes into the formation energies of charged states, and of those with a shallow or localised carrier.", "The remaining notes are on the crystal's structure and ground state.", "The gap of an oxide of Zn, Cd, In or tetravalent Sn in r²SCAN is often half the real one."], "caution": "Some of these results are doubtful; see the notes after them.", "values": {"host_band_gap_eV": 3.2, "stable_charges": [2, 1, 0], "further_charges_may_be_stable": true, "transition_levels": [{"charges": "+2/+1", "above_valence_band_eV": 2.97, "below_conduction_band_eV": 0.23, "kind": "shallow donor"}, {"charges": "+1/0", "above_valence_band_eV": 3.15, "below_conduction_band_eV": 0.06, "kind": "shallow donor"}], "formation_energy_with_fermi_level_at_valence_band_top_eV": {"+2": -2.08, "+1": 0.89, "0": 4.04}, "formation_energy_with_fermi_level_in_mid_gap_eV": 1.12, "growth_for_these_energies": {"favours_the_defect": "most", "chemical_potentials_from_elements_at_0_K_eV": {"Mg": -2.67}, "in_equilibrium_with": ["the phases into which the crystal would decompose, in its place", "elemental Zn", "solid MgO from the Materials Project"]}, "opposite_growth": {"chemical_potentials_from_elements_at_0_K_eV": {"Mg": -4.85}, "in_equilibrium_with": ["the phases into which the crystal would decompose, in its place", "O₂ gas at 1000 K and 1 bar", "solid ZnO from the Materials Project"], "adds_to_formation_energy_eV": 2.17}}, "structure": {"cell": {"a": 6.486, "b": 5.617, "c": 5.187}, "sites": [["Mg", "2a", 0, 0.1659, 0], ["Zn", "2a", 0, 0.8307, 0.4997], ["Zn", "4b", 0.2499, 0.3342, 0.5], ["O", "2a", 0, 0.1657, 0.6195], ["O", "2a", 0, 0.8339, 0.1175], ["O", "4b", 0.2487, 0.3326, 0.1178]], "relaxed_in": "r²SCAN", "starting_structure": "a calculated one from the Alexandria database"}, "ground_state": {"method": "r²SCAN", "program": "our DFT code", "energy_above_hull_meV_per_atom": 24, "magnetic_order": "none"}, "notes_on_the_results": {"notes": ["Aligned by the mean electrostatic potential, HSE06's valence-band top lies 0.92 eV below r²SCAN's, and its conduction-band bottom 0.34 eV above r²SCAN's, whose gap is 1.95 eV with the supercell's settings. Unless it is said below, a deep level stays put while those edges move, so its depth changes by that edge's shift.", "The level (+2/+1) is shallow: no deeper state of its electron was found by a search that began in PBEsol, and a hydrogen-like model with a calculated band mass of 0.27 free-electron masses binds it by roughly 0.23 eV. The level (+1/0) is shallow: no deeper state of its electron was found by a search that began in PBEsol, and a hydrogen-like model with a calculated band mass of 0.27 free-electron masses binds it by roughly 0.058 eV.", "At a charge of +2, it has 6 O at 2.03 to 2.24 Å, 2 Zn at 2.43 Å and 1 Mg at 2.48 Å.", "These energies put the crystal 24 meV per atom above its competing phases of other formulas, which is within the functional's error, so it is taken as level with them, which narrows the chemical potentials' range or fixes them. From its element at 0 K, whatever else that would form, it costs 2.67 eV less.", "No run was made at a negative charge, since the search stops where PBEsol shows no level of the defect's own for more electrons, so such a state isn't ruled out.", "O₂ is taken as no richer than at 1000 K and 1 bar, and all else is at 0 K. With the Fermi level less than 1.04 eV above the valence-band top its energy is below zero, so it would form until it had pushed the Fermi level back."]}, "run_times": {"this_property": ["Our DFT code, r²SCAN single point (16 atoms, 48 k-points): 11 s on 4 vCPUs (AMD EPYC).", "Our DFT code, HSE06 single point with band energies (16 atoms, 54 k-points, bands at 1 k-point): 48 s on 16 vCPUs (AMD EPYC).", "Our DFT code, r²SCAN single point with band energies (16 atoms, 108 k-points, bands at 4 k-points): 14 s on 4 vCPUs (AMD EPYC).", "Our DFT code, r²SCAN DFPT Γ-point phonons, permittivity and Born charges with their ground state (16 atoms, 96 k-points, further k-points of its own for the field's response): 77 s on 16 vCPUs (AMD EPYC).", "pydefect, finite-size charge corrections, 5 runs: 2 s each on 4 vCPUs, summing to 10 s.", "Its runs, timed or not, include those on the perfect crystal, and any on an element, but not those behind its hull of competing phases."]}}